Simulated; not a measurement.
{"formula": "Ca3Mg2Al7", "space_group": "R-3m", "property": "orbital make-up of the electronic states", "method": {"name": "r²SCAN, with Löwdin's projections of the states", "program": "our DFT code", "known_error": "In our tests on 61 crystals, our DFT code and VASP agreed within 0.05 eV on a centre and 1 point on a share nine times in ten, but another choice of orbitals often changes a share by 10 to 60% of itself, and typically moves a centre by 0.1 eV, or by 0.3 for an early metal's d and 0.7 for a metal's p."}, "notes": ["Our DFT code projects the states on free atoms' orbitals, made orthogonal by Löwdin's method, and our own script averages over energy, so counts and shares are approximate.", "A shell's centre is the mean energy of the middle 80% of its filled states, over all its element's atoms, and its marks are the means around their 10% and 90% points. Its count includes its share of the bonds, so a formally empty shell has one too.", "Energies are from the Fermi level, and states are counted down to −17 eV. A shell may have gaps between its marks, so its centre is a mean and needn't be a level. Weight in a distant band can pull a mark far out, and the centre too.", "Densities of states are of both spins, and are converged to about 5%, except beside narrow peaks and in dips. Those at the Fermi level are averaged over about 0.1 eV, so beside a steep edge they take in its tail.", "The rest of the states lies in shells that aren't named, such as most elements' outer s, or in no orbital, as between the atoms. Most metals' empty p shells aren't projected on, so their neighbours' counts and shares take in part of that weight.", "The empty d shell of Ca is projected on for the shares, and not for the counts.", "The d shell of Ca is wide enough to take in part of the neighbours' states, so its weight at the Fermi level can be too high."], "values": {"filled_shells": {"Al 3p": {"electrons_per_atom": 2.7, "centre_eV": -2.89, "lower_mark_eV": -6.6, "upper_mark_eV": -0.6}}, "states_at_the_fermi_level_per_eV_per_atom": 0.39, "mean_states_per_eV_per_atom_in_ranges_from_the_fermi_level": {"−1.5 to 0 eV": 0.4, "−0.3 to 0 eV": 0.41, "0 to 0.3 eV": 0.37, "0 to 1.5 eV": 0.42}, "shares_at_the_fermi_level_percent": {"Al 3p": 50, "Ca 3d": 27, "the rest": 23}, "states_at_the_fermi_level_per_eV_per_atom_of_its_element": {"Ca 3d": 0.42, "Al 3p": 0.34}}, "structure": {"cell": {"a": 5.705, "c": 27.305}, "sites": [["Ca", "3a", 0, 0, 0], ["Ca", "6c", 0, 0, 0.1421], ["Mg", "6c", 0, 0, 0.3347], ["Al", "3b", 0, 0, 0.5], ["Al", "18h", 0.1638, 0.8362, 0.2476]], "relaxed_in": "r²SCAN", "starting_structure": "a calculated one from the Alexandria database"}, "ground_state": {"method": "r²SCAN", "program": "our DFT code", "energy_above_hull_meV_per_atom": 22, "magnetic_order": "none"}, "notes_on_the_results": {"notes": ["Within 1.5 eV of the Fermi level the density of states, per eV and atom and averaged over about 0.1 eV, is highest (0.52) at +1.45 eV. Within 1.5 eV of the Fermi level it is lowest (0.35) at −0.85 eV."]}, "run_times": {"this_property": ["Our DFT code, r²SCAN single point with density of states, 2 runs (12 atoms, 7×7×7 k-mesh, 14×14×14 k-mesh for the density of states): 18 to 24 s each on 16 vCPUs (AMD EPYC).", "Of these, the runs added for the analysis of the shells (methods run: r²SCAN) used 6.4 vCPU-minutes.", "Of these, the runs added for the analysis of the Fermi level (methods run: r²SCAN) used 4.8 vCPU-minutes.", "A calculation may also rest on runs that weren't added for it."]}}